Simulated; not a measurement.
{"formula": "Pb4Zr3TiO12", "space_group": "P1", "property": "surface energy and band edges", "of": {"face": "(1 0 1)", "terminations": ["Zr3TiO4, with 2 O at 0.19 Å beneath it as cut", "Pb4O4, with 2 O at 1.70 Å beneath it as cut"]}, "method": {"name": "r²SCAN on a slab", "program": "dft"}, "notes": ["The slab's two sides differ, so its energy and stress are their means, and any pair of numbers is in the order of the terminations.", "The slab is bare and stoichiometric. A learned potential (PET-OMat) chose its cut.", "The values leave out spin–orbit coupling.", "The remaining notes are on the crystal's structure and ground state.", "In a wide-gap oxide of Ti, V, Nb, Ta, Mo or W, the gap in r²SCAN is typically 0 to 15% below the measured edge of absorption, by our tests.", "With spin–orbit coupling a gap in r²SCAN is usually too narrow, so it needn't be nearer the real one than the gap without."], "caution": "Some of these results are doubtful; see the notes after them.", "values": {"mean_surface_energy_J_per_m2": null, "ionisation_energy_eV": null, "electron_affinity_eV": null}, "structure": {"cell": {"a": 5.81, "b": 5.876, "c": 10.075, "alpha": 73.4, "beta": 90.15, "gamma": 60.12}, "sites": [["Pb", "1a", 0, 0, 0], ["Pb", "1a", 0.2376, 0.5019, 0.7444], ["Pb", "1a", 0.4798, 0.0087, 0.476], ["Pb", "1a", 0.7277, 0.5178, 0.2364], ["Zr", "1a", 0.1369, 0.6946, 0.3721], ["Zr", "1a", 0.6442, 0.6903, 0.8777], ["Zr", "1a", 0.892, 0.1885, 0.6255], ["Ti", "1a", 0.3901, 0.1994, 0.1219], ["O", "1a", 0.0122, 0.8871, 0.5159], ["O", "1a", 0.0321, 0.3847, 0.0228], ["O", "1a", 0.0361, 0.3901, 0.4848], ["O", "1a", 0.2971, 0.8864, 0.7402], ["O", "1a", 0.3059, 0.9024, 0.2602], ["O", "1a", 0.3111, 0.3876, 0.2541], ["O", "1a", 0.5038, 0.9061, 0.0148], ["O", "1a", 0.5144, 0.39, 0.5116], ["O", "1a", 0.5263, 0.3901, -0.0004], ["O", "1a", 0.7748, 0.9036, 0.2382], ["O", "1a", 0.8227, 0.8853, 0.7706], ["O", "1a", 0.82, 0.3858, 0.7708]], "relaxed_in": "r²SCAN", "starting_structure": "a calculated one from the Materials Project", "slab": {"atoms": 100, "thickness_A": 20.6, "surface_cell": {"a": 5.88, "b": 11.64, "gamma": 90.1}}}, "ground_state": {"method": "r²SCAN", "program": "dft", "energy_above_hull_meV_per_atom": 35, "magnetic_order": "none"}, "notes_on_the_results": {"notes": ["As cut, the slab has an electric field inside, from a polar cut or from charge that passes between its sides, and it wasn't relaxed. Another termination of this face needn't have one. Such a field tilts a slab's levels, and makes its energy depend on its thickness. So its figures are unreliable, and none is given as a value.", "The cut breaks 5.8 Pb–O (2.69 to 2.80 Å), 4.4 Zr–O (2.02 to 2.05 Å) and 1.5 Ti–O (1.90 Å) bonds per nm², besides 1.5 Pb–O (2.91 Å) contacts, for the two new faces together."], "on_the_method": {"known_error": "None applies, since it gives no value."}}, "run_times": {"this_property": ["The learned potential PET-OMat, first guess at the structure, which DFT may not use (20 atoms): 10 s on 4 vCPUs (AMD EPYC).", "The learned potential PET-OMat, screening and relaxations of candidate slabs, 6 runs (at most 128 atoms): from 2.5 min (1 face) to 12 min (18 faces) on 16 vCPUs, summing to 34 min.", "r²SCAN single point, 12 runs: from 14 s (40 atoms, 20 k-points) to 7.7 min (100 atoms, 50 k-points, cell with vacuum) on 16 vCPUs (AMD EPYC), summing to 35 min.", "r²SCAN single point, 2 runs (20 atoms, 48 k-points): 18 to 27 s each on 4 vCPUs (AMD EPYC).", "r²SCAN single point, 4 runs (200 atoms, cell with vacuum): from 9.6 min to 13 min (both of those: 30 k-points) on 32 vCPUs (AMD EPYC), summing to 43 min.", "r²SCAN single point, 14 runs: from 12 s (40 atoms, 20 k-points) to 7.1 min (100 atoms, 50 k-points, cell with vacuum) on 16 vCPUs, summing to 36 min.", "r²SCAN single point, 2 runs (20 atoms): 21 s (40 k-points) and 23 s (48 k-points) on 4 vCPUs (AMD EPYC).", "r²SCAN single point with band energies (20 atoms, 24 k-points, bands at 1 k-point): 17 s on 4 vCPUs (AMD EPYC).", "HSE06 single point with band energies (20 atoms, 24 k-points, bands at 3 k-points): 43 s on 16 vCPUs (AMD EPYC).", "Together these used 51 vCPU-hours.", "These runs were for 10 cuts of its faces together."]}}